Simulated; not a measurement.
{"material": "amorphous Zn₇₁Mg₂₉ oxide", "family": "amorphous oxide semiconductors", "design": {"base": "Zn", "second": "Mg", "second_percent": 29, "third": null, "third_percent": 0, "fourth": null, "fourth_percent": 0}, "nominal_atomic_percent": {"Mg": 14.5, "O": 50.0, "Zn": 35.5}, "method": "One cell of this glass, which learned potentials quenched from the melt and DFT then relaxed. One cell's values scatter about the glass's. Springs kept the hot anions from pairing. So fast a quench leaves more disorder than a real glass has, and the composition may really crystallise or unmix. VASP then calculated the cells in r²SCAN+rVV10 at one k-point, without spin. A cell counts as relaxed if no force is over 0.15 eV/Å. A learned potential proposes how the ions follow a strain or a field, and directions in which it slides are pinned. That can leave one cell's modulus a fifth too high. The moduli are Voigt's averages, an upper bound. Neighbours are counted within 1.32 times the cation's usual distance to its three nearest anions, and their means are over the cations. The mean bond length averages each kind of bond's median. The formation energy is from the elements' crystals and molecules, whose runs had their own cutoff and k-meshes, with no correction. The electrons' responses are plain r²SCAN's. The spectrum is of independent electrons on a finer mesh, with the empty bands raised by HSE06's shift. Tauc's line is fitted where α is 30,000 to 200,000 per cm, and no gap is given where it ends well below the cells' lowest transitions. The index is at 633 nm, from ε∞ in a finite field, with that spectrum's dispersion.", "check_against_measurements": {"summary": "Against measurements on dense films and bulk glasses of oxides and oxynitrides, this method's mean error, and its root-mean-square error in a change, were: density 1% low and 5% (45 cases); Young's modulus 18% low and 21% (29 cases); index 1% high and 3% (34 cases); dielectric constant κ 3% low and 37% (76 cases); Tauc gap 13% low and 23% (31 cases, and 1 with no value). Over amorphous materials of all sorts, they were 1% high and 2% for 50 bond lengths, and 1% high and 13% for 53 coordination numbers. No formation energy or thermal conductivity was compared.", "properties": {"density": {"bar": "met", "least_change_taken_as_resolved": "12%"}, "Young's modulus": {"bar": "missed, with an error in a change of 21% (23% among films), against a bar of 11% and 64% for predicting no change", "least_change_taken_as_resolved": "26%"}, "refractive index": {"bar": "missed, with an error in a change of 4.1% among films, against a bar of 3.5% and 19% for predicting no change", "least_change_taken_as_resolved": "7%"}, "dielectric constant κ": {"bar": "missed, with an error in a change of 37% (45% among films), against a bar of 15% and 90% for predicting no change", "least_change_taken_as_resolved": "57%"}, "mean bond length": {"bar": "missed, with an error in a change of 2.7% among films, against a bar of 2% and 22% for predicting no change", "least_change_taken_as_resolved": "4%"}, "mean coordination number": {"bar": "missed, with an error in a change of 13% (15% among films), against a bar of 10% and 69% for predicting no change", "least_change_taken_as_resolved": "17%"}}}, "atoms_in_the_cell": {"Mg": 15, "O": 51, "Zn": 36}, "density_g_per_cm3": 4.723, "youngs_modulus_gpa": 90.066, "mean_coordination": 4.118, "mean_bond_length_angstrom": 1.98, "formation_energy_ev_per_atom": -1.876, "bulk_modulus_gpa": 99.885, "shear_modulus_gpa": 33.365, "failures": [], "structure_from_the_learned_potential": {"cubic_cell_side_angstrom": 10.786, "positions_angstrom": {"Mg": [[8.342, 9.525, 1.178], [5.905, 4.452, 3.046], [3.411, 2.109, 2.979], [10.494, 8.143, 3.358], [4.59, 10.224, 3.161], [9.304, 7.755, 10.081], [5.212, 3.475, 5.493], [2.615, 4.683, 3.397], [0.589, 5.486, 8.196], [10.731, 3.396, 3.024], [1.948, 0.334, 8.542], [6.385, 4.041, 10.412], [8.349, 2.78, 7.82], [2.922, 5.661, 6.341], [3.875, 6.335, 9.227]], "O": [[0.626, 9.556, 8.279], [3.17, 7.736, 10.438], [9.15, 9.569, 2.936], [1.562, 1.52, 6.818], [5.636, 10.063, 9.8], [6.446, 10.118, 7.168], [0.876, 7.808, 1.82], [1.004, 9.016, 4.679], [9.1, 9.293, 6.069], [10.591, 6.84, 6.801], [6.366, 6.377, 2.955], [3.564, 1.795, 8.878], [8.143, 7.305, 8.598], [6.953, 4.163, 4.704], [4.6, 4.719, 10.003], [4.931, 1.697, 6.267], [10.17, 3.897, 4.899], [1.661, 4.313, 9.56], [4.529, 4.638, 6.906], [3.2, 0.434, 4.114], [2.925, 2.521, 1.078], [7.913, 5.279, 0.103], [7.489, 8.107, 0.307], [6.185, 9.743, 4.296], [4.3, 3.744, 3.758], [2.43, 5.483, 1.618], [0.127, 6.69, 9.891], [5.971, 2.165, 9.929], [7.946, 0.586, 0.996], [9.89, 9.486, 10.75], [7.966, 1.649, 6.079], [4.871, 0.886, 1.924], [1.981, 6.063, 4.609], [2.293, 10.387, 10.593], [9.737, 4.076, 8.54], [3.39, 10.168, 7.473], [10.494, 4.157, 1.17], [4.212, 7.634, 5.561], [0.547, 1.546, 9.736], [5.261, 7.373, 8.226], [6.934, 4.196, 8.284], [0.626, 0.35, 2.079], [6.679, 3.536, 1.572], [2.451, 6.844, 7.906], [3.836, 8.415, 2.865], [8.576, 0.936, 8.714], [1.553, 4.361, 6.802], [9.491, 6.639, 3.982], [7.041, 6.908, 5.937], [1.681, 2.958, 3.683], [9.006, 2.43, 2.881]], "Zn": [[0.056, 5.728, 5.191], [1.541, 1.319, 0.589], [7.15, 6.563, 1.274], [1.438, 8.013, 9.26], [8.76, 7.407, 6.768], [3.954, 9.485, 10.413], [3.496, 8.33, 7.303], [10.159, 0.029, 9.386], [9.507, 0.695, 2.348], [4.305, 1.62, 0.031], [0.619, 5.93, 0.839], [6.574, 1.656, 1.738], [0.269, 8.812, 6.518], [7.848, 5.878, 4.428], [5.919, 8.419, 6.495], [4.836, 3.338, 8.433], [6.13, 5.722, 7.276], [4.974, 0.385, 8.124], [3.17, 0.816, 6.014], [2.971, 4.246, 0.202], [5.348, 7.659, 3.941], [2.082, 3.018, 8.134], [6.315, 0.575, 5.587], [2.851, 7.378, 1.55], [7.136, 0.633, 9.981], [8.595, 3.867, 1.384], [8.477, 2.934, 4.733], [1.46, 10.621, 3.709], [8.065, 9.406, 4.46], [6.542, 8.313, 9.355], [10.762, 3.403, 10.066], [8.377, 10.716, 7.101], [0.849, 9.467, 0.838], [1.007, 2.941, 5.576], [2.579, 7.884, 4.376], [8.427, 5.395, 8.986]]}}, "structure_relaxed_by_dft": {"cubic_cell_side_angstrom": 10.751, "positions_angstrom": {"Mg": [[8.291, 9.498, 1.181], [5.865, 4.436, 3.035], [3.401, 2.082, 2.979], [10.466, 8.114, 3.345], [4.589, 10.175, 3.153], [9.27, 7.747, 10.037], [5.182, 3.459, 5.486], [2.588, 4.645, 3.388], [0.596, 5.477, 8.166], [10.684, 3.351, 3.015], [1.946, 0.329, 8.527], [6.38, 4.043, 10.357], [8.322, 2.777, 7.78], [2.903, 5.638, 6.317], [3.852, 6.306, 9.19]], "O": [[0.625, 9.527, 8.269], [3.157, 7.708, 10.397], [9.133, 9.536, 2.92], [1.536, 1.493, 6.806], [5.623, 10.042, 9.78], [6.435, 10.087, 7.154], [0.87, 7.777, 1.811], [0.997, 8.994, 4.662], [9.084, 9.265, 6.053], [10.559, 6.812, 6.776], [6.34, 6.341, 2.938], [3.535, 1.786, 8.865], [8.116, 7.304, 8.554], [6.903, 4.147, 4.694], [4.599, 4.714, 9.972], [4.918, 1.694, 6.277], [10.127, 3.878, 4.876], [1.663, 4.325, 9.538], [4.502, 4.625, 6.889], [3.209, 0.415, 4.112], [2.937, 2.516, 1.092], [7.917, 5.262, 0.082], [7.452, 8.081, 0.297], [6.173, 9.71, 4.284], [4.271, 3.714, 3.756], [2.425, 5.456, 1.624], [0.106, 6.667, 9.854], [5.954, 2.175, 9.87], [7.925, 0.599, 0.991], [9.845, 9.464, 10.728], [7.937, 1.639, 6.061], [4.867, 0.878, 1.927], [1.976, 6.038, 4.588], [2.287, 10.353, 10.56], [9.717, 4.063, 8.487], [3.385, 10.132, 7.46], [10.466, 4.13, 1.179], [4.196, 7.605, 5.544], [0.56, 1.558, 9.696], [5.231, 7.348, 8.189], [6.918, 4.19, 8.24], [0.638, 0.365, 2.07], [6.644, 3.543, 1.555], [2.422, 6.806, 7.879], [3.834, 8.388, 2.842], [8.554, 0.958, 8.685], [1.542, 4.336, 6.782], [9.464, 6.606, 3.947], [7.013, 6.893, 5.892], [1.666, 2.906, 3.677], [8.944, 2.423, 2.86]], "Zn": [[0.058, 5.698, 5.174], [1.552, 1.332, 0.583], [7.116, 6.528, 1.253], [1.431, 7.987, 9.24], [8.732, 7.383, 6.725], [3.947, 9.455, 10.39], [3.475, 8.296, 7.291], [10.127, 0.042, 9.365], [9.487, 0.696, 2.31], [4.314, 1.623, 0.041], [0.621, 5.904, 0.826], [6.571, 1.663, 1.773], [0.287, 8.785, 6.507], [7.83, 5.838, 4.407], [5.895, 8.406, 6.46], [4.822, 3.32, 8.401], [6.106, 5.709, 7.232], [4.966, 0.396, 8.107], [3.157, 0.802, 6.008], [2.979, 4.235, 0.21], [5.324, 7.602, 3.929], [2.05, 2.994, 8.129], [6.289, 0.57, 5.565], [2.845, 7.346, 1.543], [7.121, 0.645, 9.949], [8.564, 3.867, 1.391], [8.433, 2.92, 4.716], [1.443, 10.617, 3.721], [8.054, 9.365, 4.446], [6.512, 8.294, 9.307], [10.724, 3.411, 10.036], [8.367, 10.68, 7.086], [0.846, 9.441, 0.842], [0.987, 2.916, 5.569], [2.568, 7.868, 4.356], [8.416, 5.396, 8.923]]}}, "run_times": ["melt and quench on the learned potential PET-MAD-S 1.6 (with VASP's single points, to correct its pressure), 6 runs (98 to 102 atoms): 1,596 to 2,956 s each on 16 vCPUs (AMD EPYC, Intel Xeon).", "r²SCAN+rVV10 relaxation in VASP, 6 runs (98 to 102 atoms): 731 to 2,689 s each on 16 vCPUs (AMD EPYC).", "r²SCAN response to a field in VASP, 4 runs (98 to 102 atoms): 1,680 to 2,545 s each on 16 vCPUs (AMD EPYC, Intel Xeon).", "r²SCAN+rVV10 force constants in VASP, 4 runs (98 to 102 atoms): 1,050 to 1,886 s each on 16 vCPUs (AMD EPYC, Intel Xeon).", "r²SCAN+rVV10 elastic constants in VASP, 6 runs (98 to 102 atoms): 1,322 to 2,594 s each on 16 vCPUs (AMD EPYC, Intel Xeon).", "HSE06 levels in VASP, 4 runs (98 to 102 atoms): 202 to 392 s each on 16 vCPUs (AMD EPYC, Intel Xeon).", "r²SCAN optical spectrum in VASP, 4 runs (98 to 102 atoms): 1,255 to 1,804 s each on 16 vCPUs (AMD EPYC)."]}